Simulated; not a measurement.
{"formula": "Ag2TiF6", "space_group": "P-31m", "property": "Seebeck coefficient against doping and temperature", "of": {"carriers": "holes"}, "method": {"name": "Boltzmann equation at a constant relaxation time, on HSE06's bands with spin–orbit coupling, as our own script fitted them to its levels and r²SCAN's", "program": "The DFT code and BoltzTraP2 26.3.1", "known_error": "In our only tests with gaps over 1 eV in r²SCAN, on three oxides and TiCoSb, whose gaps reach 2.2 eV, it fell short of all 14 measured coefficients, typically by a third."}, "notes": ["BoltzTraP2 interpolated the bands from 65 k-points that symmetry leaves distinct, and misses further points near the edges by about 2 meV.", "Each mass is that of one parabolic band with as many holes and the same conductivity or Seebeck coefficient.", "The values without an axis are for grains of all orientations side by side.", "While one sign of carrier conducts, the coefficient depends on how the relaxation time changes with energy, and not on its length. The second set of values has scattering in proportion to the density of states, which in doped crystals missed measurements by more, nearly always falling short, and sometimes had the wrong sign.", "Doping only moves the Fermi level in the static crystal's bands, which is crude at 10²¹ per cm³. Phonon drag and polarons are left out, and whether the crystal can be so doped or so heated isn't calculated.", "The remaining notes are on the crystal's structure and ground state.", "r²SCAN puts Cu's and Ag's filled d levels too high, so such a compound's gap is typically 1 to 2 eV too narrow, and can close."], "caution": "Some of these results are doubtful; see the notes after them.", "values": {"net_doping_per_cm3": [1e+18, 1e+19, 1e+20, 1e+21], "seebeck_coefficient_microvolt_per_K": {"300 K": [859, 660, 462, 263], "600 K": [898, 700, 502, 302], "900 K": [918, 720, 522, 322]}, "seebeck_coefficient_with_scattering_by_density_of_states_microvolt_per_K": {"300 K": [837, 639, 441, 244], "600 K": [893, 694, 496, 297], "900 K": [922, 724, 526, 327]}, "seebeck_coefficient_by_axis_microvolt_per_K": {"a": {"300 K": [858, 660, 462, 262], "600 K": [897, 699, 500, 301], "900 K": [918, 719, 521, 321]}, "c": {"300 K": [860, 661, 463, 264], "600 K": [900, 702, 504, 304], "900 K": [920, 721, 523, 324]}}, "conductivity_over_relaxation_time_1e18_per_ohm_m_s": {"300 K": [0.0026, 0.026, 0.26, 2.5], "600 K": [0.0017, 0.017, 0.17, 1.6], "900 K": [0.0012, 0.012, 0.12, 1.2]}, "conductivity_over_relaxation_time_by_axis_1e18_per_ohm_m_s": {"a": {"300 K": [0.0024, 0.024, 0.24, 2.3], "600 K": [0.0016, 0.016, 0.15, 1.5], "900 K": [0.0011, 0.011, 0.11, 1.1]}, "c": {"300 K": [0.0029, 0.029, 0.29, 2.8], "600 K": [0.0019, 0.019, 0.19, 1.9], "900 K": [0.0014, 0.014, 0.14, 1.4]}}, "fermi_level_below_the_valence_band_top_eV": {"300 K": [-0.21, -0.15, -0.09, -0.03], "600 K": [-0.46, -0.34, -0.22, -0.1], "900 K": [-0.73, -0.55, -0.37, -0.19]}, "conductivity_mass_in_electron_masses": {"300 K": [11, 11, 11, 11], "600 K": [17, 17, 17, 17], "900 K": [23, 23, 23, 24]}, "seebeck_mass_in_electron_masses": {"300 K": [17, 17, 17, 16], "600 K": [12, 12, 11, 11], "900 K": [8.9, 9.0, 8.9, 8.7]}, "highest_power_factor_over_relaxation_time_1e10_W_per_m_K2_s": {"300 K": 17, "600 K": 15, "900 K": 12}, "doping_at_that_power_factor_per_cm3": {"300 K": 1e+21, "600 K": 1e+21, "900 K": 1e+21}, "seebeck_coefficient_at_that_power_factor_microvolt_per_K": {"300 K": 263, "600 K": 302, "900 K": 322}, "gap_of_these_bands_eV": 4.46}, "structure": {"cell": {"a": 5.503, "c": 4.952}, "sites": [["Ag", "2c", "1/3", "2/3", 0], ["Ti", "1b", 0, 0, 0.5], ["F", "6k", 0.2787, 0, 0.2814]], "relaxed_in": "r²SCAN", "starting_structure": "a guess, made by putting other elements into another crystal's structure, and relaxing or resizing it with learned potentials"}, "ground_state": {"method": "r²SCAN", "program": "dft", "energy_above_hull_meV_per_atom": 0, "magnetic_order": "none"}, "notes_on_the_results": {"notes": ["The holes are so heavy that they may hop rather than move in bands, which the calculation assumes.", "The bands are r²SCAN's, corrected by a fit to HSE06's own levels at 46 k-points. Near the edges the fit misses a point that is left out of it by about 4 meV, on average.", "The bands have a gap of 4.46 eV, against a gap of 2.91 eV in r²SCAN with spin–orbit coupling.", "Within 0.3 eV of their top, the valence bands have maxima at a point near k = (0.33, 0.33, 0.17) (2 valleys), at L (3 valleys, 0.01 eV lower), at a point near k = (0.33, 0.33, 0.12) (2 valleys, 0.03 eV lower), at L (3 valleys, 0.07 eV lower) and further off at other points. Here k is in the reciprocal axes of the conventional cell. Valleys with a barrier of under 15 meV between them count as one.", "The highest power factor is sought among the dopings of 10¹⁷ to 10²¹ per cm³ that give the coefficient the carriers' own sign, and leave the Fermi level within 0.5 eV of the gap. At 300, 600 and 900 K it is still rising at one of those limits."]}, "run_times": {"this_property": ["r²SCAN+SOC single point with band energies, 3 runs (9 atoms, 80 k-points): from 9 s (bands at 43 k-points) to 14 s (bands at 26 k-points) on 16 vCPUs (Intel Xeon), summing to 37 s.", "r²SCAN+SOC single point with band energies (9 atoms, 80 k-points, bands at 10 k-points): 14 s on 4 vCPUs (Intel Xeon).", "Gaussian-process model of a hybrid's correction to the bands, 3 runs: 1 to 2 s each on 4 vCPUs (AMD EPYC), summing to 4 s.", "HSE06+SOC single point with band energies, 2 runs (9 atoms, 36 k-points, light settings): 62 s (bands at 16 k-points) and 97 s (bands at 20 k-points) on 16 vCPUs (Intel Xeon).", "BoltzTraP2, band interpolation and Boltzmann transport (9 atoms, 12 bands, 65 irreducible k-points): 5 s on 4 vCPUs (AMD EPYC).", "BoltzTraP2, band interpolation and search for valleys (9 atoms, 12 bands, 65 irreducible k-points): 2 s on 4 vCPUs (AMD EPYC).", "Together these used 54 vCPU-minutes."]}}